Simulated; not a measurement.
{"formula": "RbMgUTe3", "space_group": "P2_1/m", "property": "band gap", "method": {"name": "HSE06, without phonons or spin–orbit coupling", "program": "dft", "known_error": "We have no test on such magnets, and in our tests on four magnetic dioxides of actinides HSE06 missed the measured gap by 0.3 eV on average."}, "notes": ["The least direct gap is taken within one spin.", "Spin–orbit coupling, which is left out, splits the 5f bands of uranium, and may change this gap markedly.", "HSE06 with spin–orbit coupling isn't set up here for magnets.", "Coordinates of k are in the reciprocal axes of the conventional cell.", "The remaining notes are on the crystal's structure and ground state.", "A partly filled 5f shell has several states in r²SCAN, and a calculation can end in one that is up to 0.1 eV per atom above the lowest, with another gap and another ranking of the magnetic orders.", "The ground state's moments on uranium are the spins alone, without the orbital moments that spin–orbit coupling brings. The real moments on uranium, and their order, may be quite different, or they may vanish.", "Spin–orbit coupling, which is left out, splits the 5f bands of uranium, and may change the band gap markedly.", "r²SCAN+rVV10 can choose the wrong magnetic order, or give one to a crystal that really has none."], "caution": "The crystal's structure or ground state is in some doubt; see the notes after the results.", "values": {"band_gap_eV": 0.89, "gap_type": "indirect, but nearly direct", "valence_top_at": "zone-boundary point k = (0, 0, 0.5)", "conduction_bottom_at": "Γ", "least_direct_gap_eV": 0.91, "least_direct_gap_at": "Γ", "band_gap_with_spin_orbit_eV": null}, "structure": {"cell": {"a": 9.802, "b": 4.6, "c": 10.634, "beta": 106.69}, "sites": [["Rb", "2e", 0.2097, 0.25, 0.2409], ["Mg", "2e", 0.0851, 0.25, 0.609], ["U", "2e", 0.6735, 0.25, 0.1356], ["Te", "2e", 0.1034, 0.25, 0.871], ["Te", "2e", 0.5339, 0.25, 0.8311], ["Te", "2e", 0.791, 0.25, 0.465]], "relaxed_in": "r²SCAN+rVV10", "starting_structure": "a calculated one from the Alexandria database"}, "ground_state": {"method": "r²SCAN+rVV10", "program": "dft", "energy_above_hull_meV_per_atom": 30, "band_gap_eV": 0.38, "magnetic_order": "ferromagnetic"}, "notes_on_the_results": {"notes": ["Both edges belong to the majority spin.", "The remaining notes are on the crystal's structure and ground state.", "The gap depends on the magnetic order: on the k-points of the final runs in r²SCAN+rVV10, an order with opposed spins at +6.6 meV per U has a gap about 0.3 eV wider than the given order's."]}, "run_times": {"this_property": ["HSE06 single point with band energies, 2 runs (12 atoms, 18 k-points, bands at 9 k-points, spin-polarised): 9.6 to 26 min each on 16 vCPUs (Intel Xeon).", "PBEsol+U single point, 2 runs (12 atoms, 8 k-points, spin-polarised): 18 to 72 s each on 4 vCPUs (Intel Xeon).", "PBEsol+U search for the lowest filling of the orbitals (12 atoms, 8 k-points, spin-polarised, light settings): 46 s on 4 vCPUs (Intel Xeon).", "Together these used 9.7 vCPU-hours."]}}